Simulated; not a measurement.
{"formula": "C7H12Cl3NO4S", "space_group": "P-1", "property": "electric field gradients and quadrupole couplings", "method": {"name": "r²SCAN+rVV10", "program": "dft", "known_error": "In our tests on 74 crystals, 83 quadrupole couplings of various elements lay typically 10% from the measured ones, and within 25% four times in five, though small ones can be far off."}, "notes": ["The gradients are for atoms at rest. Vzz is the tensor's principal value of largest size. A coupling is the size of eQVzz/h, for the isotope's tabulated quadrupole moment Q (Stone, IAEA, INDC(NDS)-0833, 2021). A site's number counts its element's sites in the structure's order.", "Our tests had no ²H, and no ¹⁴N in a molecule. Where water or a CH₃, NH₃ or NH₄ group turns, a measured coupling is an average, and can be far smaller.", "The remaining notes are on the crystal's structure and ground state.", "In a crystal of molecules, the gap in r²SCAN+rVV10 was typically 35 to 45% narrower than by G₀W₀ in our tests."], "caution": "Some of these results are doubtful; see the notes after them.", "values": {"sites": {"C1": {"Vzz_1e21_V_per_m2": -3.21, "asymmetry": 0.28}, "C2": {"Vzz_1e21_V_per_m2": 3.2, "asymmetry": 0.26}, "C3": {"Vzz_1e21_V_per_m2": 3.83, "asymmetry": 0.65}, "C4": {"Vzz_1e21_V_per_m2": 3.3, "asymmetry": 0.27}, "C5": {"Vzz_1e21_V_per_m2": 2.06, "asymmetry": 0.41}, "C6": {"Vzz_1e21_V_per_m2": 1.43, "asymmetry": 0.65}, "C7": {"Vzz_1e21_V_per_m2": 2.51, "asymmetry": 0.1}, "H1": {"Vzz_1e21_V_per_m2": 2.24, "asymmetry": 0.1, "isotope": "2H", "quadrupole_coupling_size_MHz": 0.155, "highest_NQR_line_MHz": 0.12}, "H2": {"Vzz_1e21_V_per_m2": 2.55, "asymmetry": 0.07, "isotope": "2H", "quadrupole_coupling_size_MHz": 0.176, "highest_NQR_line_MHz": 0.135}, "H3": {"Vzz_1e21_V_per_m2": 2.77, "asymmetry": 0.05, "isotope": "2H", "quadrupole_coupling_size_MHz": 0.191, "highest_NQR_line_MHz": 0.146}, "H4": {"Vzz_1e21_V_per_m2": 2.72, "asymmetry": 0.05, "isotope": "2H", "quadrupole_coupling_size_MHz": 0.188, "highest_NQR_line_MHz": 0.143}, "H5": {"Vzz_1e21_V_per_m2": 2.79, "asymmetry": 0.03, "isotope": "2H", "quadrupole_coupling_size_MHz": 0.193, "highest_NQR_line_MHz": 0.146}, "H6": {"Vzz_1e21_V_per_m2": 2.28, "asymmetry": 0.04, "isotope": "2H", "quadrupole_coupling_size_MHz": 0.158, "highest_NQR_line_MHz": 0.12}, "H7": {"Vzz_1e21_V_per_m2": 2.71, "asymmetry": 0.05, "isotope": "2H", "quadrupole_coupling_size_MHz": 0.187, "highest_NQR_line_MHz": 0.143}, "H8": {"Vzz_1e21_V_per_m2": 2.78, "asymmetry": 0.03, "isotope": "2H", "quadrupole_coupling_size_MHz": 0.192, "highest_NQR_line_MHz": 0.146}, "H9": {"Vzz_1e21_V_per_m2": 2.83, "asymmetry": 0.03, "isotope": "2H", "quadrupole_coupling_size_MHz": 0.196, "highest_NQR_line_MHz": 0.148}, "H10": {"Vzz_1e21_V_per_m2": 2.66, "asymmetry": 0.04, "isotope": "2H", "quadrupole_coupling_size_MHz": 0.184, "highest_NQR_line_MHz": 0.139}, "H11": {"Vzz_1e21_V_per_m2": 2.69, "asymmetry": 0.05, "isotope": "2H", "quadrupole_coupling_size_MHz": 0.186, "highest_NQR_line_MHz": 0.141}, "H12": {"Vzz_1e21_V_per_m2": 2.72, "asymmetry": 0.03, "isotope": "2H", "quadrupole_coupling_size_MHz": 0.188, "highest_NQR_line_MHz": 0.143}, "O1": {"Vzz_1e21_V_per_m2": 12.4, "asymmetry": 0.08, "isotope": "17O", "quadrupole_coupling_size_MHz": 7.66, "highest_NQR_line_MHz": 2.3}, "O2": {"Vzz_1e21_V_per_m2": -10.8, "asymmetry": 0.92, "isotope": "17O", "quadrupole_coupling_size_MHz": 6.71, "highest_NQR_line_MHz": 1.8}, "O3": {"Vzz_1e21_V_per_m2": -14.6, "asymmetry": 0.19, "isotope": "17O", "quadrupole_coupling_size_MHz": 9.01, "highest_NQR_line_MHz": 2.68}, "O4": {"Vzz_1e21_V_per_m2": -14.0, "asymmetry": 0.32, "isotope": "17O", "quadrupole_coupling_size_MHz": 8.68, "highest_NQR_line_MHz": 2.55}, "N": {"Vzz_1e21_V_per_m2": 2.76, "asymmetry": 0.29, "isotope": "14N", "quadrupole_coupling_size_MHz": 1.36, "highest_NQR_line_MHz": 1.12}, "S": {"Vzz_1e21_V_per_m2": -26.7, "asymmetry": 0.62, "isotope": "33S", "quadrupole_coupling_size_MHz": 44.8, "highest_NQR_line_MHz": 23.8}, "Cl1": {"Vzz_1e21_V_per_m2": 40.1, "asymmetry": 0.09, "Vzz_axis": "towards a neighbouring C", "isotope": "35Cl", "quadrupole_coupling_size_MHz": 79.2, "highest_NQR_line_MHz": 39.6}, "Cl2": {"Vzz_1e21_V_per_m2": 39.0, "asymmetry": 0.05, "Vzz_axis": "towards a neighbouring C", "isotope": "35Cl", "quadrupole_coupling_size_MHz": 77.0, "highest_NQR_line_MHz": 38.5}, "Cl3": {"Vzz_1e21_V_per_m2": 37.2, "asymmetry": 0.01, "Vzz_axis": "towards a neighbouring C", "isotope": "35Cl", "quadrupole_coupling_size_MHz": 73.5, "highest_NQR_line_MHz": 36.8}}}, "structure": {"cell": {"a": 5.824, "b": 8.838, "c": 12.452, "alpha": 73.73, "beta": 87.72, "gamma": 85.59}, "sites": [["C", "2i", 0.0235, 0.0248, 0.2336], ["C", "2i", 0.1205, 0.0195, 0.6537], ["C", "2i", 0.2013, 0.5118, 0.397], ["C", "2i", 0.2988, 0.3706, 0.359], ["C", "2i", 0.3885, 0.4755, 0.7647], ["C", "2i", 0.4132, 0.4192, 0.2428], ["C", "2i", 0.4939, 0.74, 0.034], ["H", "2i", 0.0084, 0.3032, 0.6509], ["H", "2i", 0.155, 0.2987, 0.3565], ["H", "2i", 0.2432, 0.5401, 0.7155], ["H", "2i", 0.2786, 0.4794, 0.1845], ["H", "2i", 0.3346, 0.6836, 0.0324], ["H", "2i", 0.3564, 0.2191, 0.5159], ["H", "2i", 0.4348, 0.6554, 0.5281], ["H", "2i", 0.4674, 0.8289, 0.0798], ["H", "2i", 0.4535, 0.2028, 0.0519], ["H", "2i", 0.4399, 0.809, 0.5803], ["H", "2i", 0.4385, 0.3734, 0.7331], ["H", "2i", 0.4748, 0.3127, 0.2194], ["O", "2i", 0.0663, 0.6056, 0.3226], ["O", "2i", 0.143, 0.1653, 0.6132], ["O", "2i", 0.2478, 0.5313, 0.4868], ["O", "2i", 0.1944, 0.9108, 0.6154], ["N", "2i", 0.4571, 0.2743, 0.4467], ["S", "2i", 0.2744, 0.4024, 0.9057], ["Cl", "2i", 0.0505, 0.0884, 0.8548], ["Cl", "2i", 0.0171, 0.7722, 0.8378], ["Cl", "2i", 0.3222, 0.9768, 0.2738]], "relaxed_in": "r²SCAN+rVV10", "starting_structure": "a measured one from the Crystallography Open Database"}, "ground_state": {"method": "r²SCAN+rVV10", "program": "dft", "energy_above_hull_meV_per_atom": 217, "magnetic_order": "none"}, "notes_on_the_results": {"notes": ["By Löwdin's projections, Cl1's p orbital along the axis of Vzz holds 1.21 electrons, and the two across it 1.93 each on average; Cl2's p orbital along the axis of Vzz holds 1.23 electrons, and the two across it 1.93 each on average; Cl3's p orbital along the axis of Vzz holds 1.26 electrons, and the two across it 1.95 each on average. These counts move charge from anions to cations, so they compare only between sites with like neighbours, and to about 0.03 electron. In our tests such counts followed large changes of a gradient, but not always those of about 10%.", "Where the asymmetry is near 1, Vzz's sign and axis say little.", "The remaining notes are on the crystal's structure and ground state.", "The crystal's relaxation moved far from the starting structure.", "Its volume ends 7% smaller than in the measured structure from which it began. The calculation leaves out thermal and zero-point expansion."]}, "run_times": {"this_property": ["r²SCAN+rVV10 single point with electric field gradients (56 atoms, 80 k-points): 26 s on 16 vCPUs (AMD EPYC).", "r²SCAN+rVV10 single point (56 atoms, 80 k-points): 60 s on 16 vCPUs (Intel Xeon).", "Together these used 23 vCPU-minutes."]}}